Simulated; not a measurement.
{"formula": "Y5Co2O12", "space_group": "P1", "property": "Bader charges", "method": {"name": "r²SCAN+U (U = 2.3 eV on Co), with Bader's analysis of the density", "program": "our DFT code", "known_error": "In our tests on over 100 crystals, our DFT code's and VASP's mean charges of an element differed by 0.01 e in the median, and by about 0.3 e at most, in perchlorates, where our DFT code's match a calculation with all the electrons."}, "notes": ["Sites are numbered by element in the order of the structure's list, and are given only where an element's atoms differ by 0.05 e or more.", "A Bader charge is not an oxidation state: in a salt it's usually smaller, and in an alloy it also counts how the atoms share the space.", "Our own script averages the atoms' charges, and gives any maximum of the density on a bond between two like atoms of a non-metal or metalloid to those atoms.", "The remaining notes are on the crystal's structure and ground state.", "In our tests on oxides, the gap in r²SCAN with a U missed measured ones by 0.5 eV on average, and was about as often too wide as too narrow.", "r²SCAN+U can choose the wrong magnetic order, or give one to a crystal that really has none.", "With a U, an order of the d orbitals can distort a crystal far more than it really does."], "structure": {"cell": {"a": 5.716, "b": 6.695, "c": 7.147, "alpha": 105.46, "beta": 90.1, "gamma": 115.22}, "sites": [["Y", "1a", 0, 0, 0], ["Y", "1a", 0.0016, 0.9947, 0.4781], ["Y", "1a", 0.3071, 0.6119, 0.1426], ["Y", "1a", 0.6125, 0.2241, 0.2872], ["Y", "1a", 0.617, 0.227, 0.809], ["Co", "1a", 0.0725, 0.611, 0.6441], ["Co", "1a", 0.5601, 0.6114, 0.6429], ["O", "1a", 0.2084, 0.9223, 0.7202], ["O", "1a", 0.2103, 0.9157, 0.2185], ["O", "1a", 0.3107, 0.6131, 0.8162], ["O", "1a", 0.3143, 0.6094, 0.4739], ["O", "1a", 0.404, 0.3051, 0.065], ["O", "1a", 0.4091, 0.2916, 0.566], ["O", "1a", 0.7107, 0.918, 0.2212], ["O", "1a", 0.7282, 0.9311, 0.7217], ["O", "1a", 0.8115, 0.6118, 0.8172], ["O", "1a", 0.8155, 0.611, 0.4668], ["O", "1a", 0.8972, 0.3001, 0.5657], ["O", "1a", 0.9067, 0.308, 0.0683]], "relaxed_in": "r²SCAN+U (U = 2.3 eV on Co)", "starting_structure": "a guess, made by putting other elements into another crystal's structure, and relaxing or resizing it with learned potentials"}, "values": {"mean_charges_e": {"Y": 2.24, "Co": 1.73, "O": -1.22}, "charges_of_unlike_sites_e": {"Y1": 2.22, "Y2": 2.25, "Y3": 2.28, "Y4": 2.22, "Y5": 2.25, "Co1": 1.77, "Co2": 1.69, "O1": -1.15, "O2": -1.44, "O3": -0.98, "O4": -0.97, "O5": -1.44, "O6": -1.22, "O7": -1.44, "O8": -1.22, "O9": -1.09, "O10": -1.11, "O11": -1.15, "O12": -1.44}, "mean_basin_volumes_Å3": {"Y": 12.3, "Co": 6.6, "O": 13.5}}, "ground_state": {"method": "r²SCAN+U", "program": "our DFT code", "energy_above_hull_meV_per_atom": 22, "magnetic_order": "antiferromagnetic"}, "notes_on_the_results": {"notes": ["The remaining notes are on the crystal's structure and ground state.", "The crystal's structure is within 0.1 Å of space group C2.", "The crystal's relaxation began in space group C2/m with 19 atoms in the primitive cell, and didn't keep that symmetry."]}, "run_times": {"this_property": ["Our DFT code, r²SCAN+U single point with Bader charges (38 atoms, 96 k-points, spin-polarised): 4.0 min on 16 vCPUs (AMD EPYC)."]}}